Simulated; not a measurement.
{"formula": "Ba2GaNbO6", "space_group": "Fm-3m", "property": "point defect", "of": {"defect": "interstitial O"}, "method": {"name": "HSE06 supercell at one k-point, with the atoms held where r²SCAN left them after a search in PBEsol, and corrected for its size", "program": "VASP 6.6.1, with our DFT code for the band gap and the permittivities, and pydefect 0.10.1 for the correction"}, "notes": ["Each charge's spin was chosen at a k-point that splits degenerate levels, and in PBEsol unless another came close there, so a higher one may be the true one. Only its likeliest places were calculated, so a lower one may have been missed. Only the nearest neighbours are listed, so longer bonds may be left out.", "In such a compound of Nb, HSE06's gap may be too wide as well as too narrow, and the levels' depths err with it.", "The remaining notes are on the crystal's structure and ground state.", "In a wide-gap oxide of Ti, V, Nb, Ta, Mo or W, the gap in r²SCAN is typically 0 to 15% below the measured edge of absorption, by our tests."], "caution": "Some of these results are doubtful; see the notes after them.", "values": {"host_band_gap_eV": 4.81, "stable_charges": [1, 0, -2], "transition_levels": [{"charges": "+1/0", "above_valence_band_eV": 0.77, "below_conduction_band_eV": 4.04}, {"charges": "0/-2", "above_valence_band_eV": 3.31, "below_conduction_band_eV": 1.5}]}, "structure": {"cell": {"a": 8.064}, "sites": [["Ba", "8c", 0.25, 0.25, 0.25], ["Ga", "4a", 0, 0, 0], ["Nb", "4b", 0.5, 0.5, 0.5], ["O", "24e", 0.2516, 0, 0]], "relaxed_in": "r²SCAN", "starting_structure": "a calculated one from the Alexandria database"}, "ground_state": {"method": "r²SCAN", "program": "our DFT code", "energy_above_hull_meV_per_atom": 0, "magnetic_order": "none"}, "notes_on_the_results": {"notes": ["Charges from +2 to −2 were calculated, in a supercell of 60 atoms whose images lie 9.9 Å apart. There, at one mean-value k-point, away from Γ, VASP relaxed 16 defect structures with PBEsol, and then, with r²SCAN, the best at each charge that the defect held. A relaxation stops, often at its first step in the second functional, once it is predicted to gain under 4 meV more in the first or 8 meV in the second, and that gain is counted. One that runs out of steps may have up to 50 meV left. The size correction (after Kumagai and Oba) uses a static permittivity of 33.", "VASP then ran HSE06 on five of the defect's structures and on the perfect cell, with the atoms held. Those are the states that were stable in r²SCAN or might become so, and the hybrid hasn't tested any other charge. The valence-band top is the perfect cell's highest level, moved by r²SCAN's step from its k-point to the true top, and the gap of 4.8 eV is HSE06's by our DFT code.", "As the Fermi level rises through the gap, the defect's charge goes from +1 to 0, then −2. (+1/0) lies 0.77 eV above the valence-band top and 4.04 eV below the conduction-band bottom. (0/−2) lies 3.31 eV above the valence-band top and 1.50 eV below the conduction-band bottom. It takes more than one electron at once (negative U), and there the charge −1 lies 0.16 eV higher.", "Counting from the valence-band top, the study from r²SCAN's energies, in the same gap, has (+2/+1) at 0.51 eV; (+1/0) at 0.93 eV; (0/−2) at 3.28 eV. Not all of that study's levels are settled.", "At a charge of −2, it has 1 Nb at 1.88 Å, 2 O at 2.25 Å and 2 Ba at 2.35 Å. At a charge of 0, it has 1 O at 1.47 Å. At a charge of +1, with one unpaired electron and 65% of the atoms' spin on two O, it has 1 O at 1.35 Å.", "At a charge of +1, HSE06 leaves a force of 2.1 eV/Å, net of any in the perfect cell, on an atom, so that state might gain up to some tenths of an eV by relaxing."], "on_the_method": {"known_error": "This sort of defect wasn't checked systematically, but donors' levels deeper than 0.1 eV were 0.3 eV from measured ones on average, and anion vacancies' 0.5 eV."}}, "run_times": {"this_property": ["Our DFT code, r²SCAN single point (10 atoms, 4×4×4 k-mesh): 5 s on 4 vCPUs (Intel Xeon).", "Our DFT code, HSE06 single point with band energies (10 atoms, 4×4×4 k-mesh, bands at 1 k-point): 11 s on 16 vCPUs (AMD EPYC).", "Our DFT code, r²SCAN single point with band energies (10 atoms, 5×5×5 k-mesh, bands at 4 k-points): 5 s on 4 vCPUs (Intel Xeon).", "Our DFT code, r²SCAN DFPT Γ-point phonons, permittivity and Born charges with their ground state (10 atoms, 4×4×4 k-mesh, further k-points of its own for the field's response): 54 s on 4 vCPUs (Intel Xeon).", "pydefect, finite-size charge corrections, 19 runs: 2 to 4 s each on 4 vCPUs (AMD EPYC), summing to 51 s.", "Its runs, timed or not, include those on the perfect crystal, and the semilocal search for the defect's structures."]}}